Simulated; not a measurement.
{"formula": "EuB6", "space_group": "Pm-3m", "property": "the band gap in the modified Becke–Johnson potential, a semilocal stand-in for a hybrid", "method": {"name": "the mBJ potential, starting from the crystal as relaxed in r²SCAN", "program": "VASP 6.6.1", "run_in": "mBJ", "in_general": "Tran and Blaha's potential (2009) is made for gaps. It is self-consistent on the ground state's structure and magnetic order, without spin–orbit coupling. In our tests against measured gaps, it erred by 0.2 eV without bias for 29 common s–p semiconductors, where r²SCAN was 0.55 too low. mBJ averaged 0.7 too low for wide-gap insulators, 0.4 for empty d shells and 1.3 for copper(I). Open d shells can be far off. VASP gives the potential and its levels, and our own scripts find the band edges.", "caveats": ["In an insulator, potentials of this kind put the f levels of Eu too near the Fermi level. So a real gap that involves them usually comes out too small, and is often missing where the shell holds electrons. With a partly filled shell mBJ's gap can also depend on the program. In our four tests, VASP and an all-electron code differed by 0.2 eV with Gd, and by 0.6 to 1.2 with Eu or Np, in both directions.", "The authors of mBJ fitted its two parameters to the measured band gaps of 23 solids, and this crystal may have been among them."]}, "notes": ["In an insulator, potentials of this kind put the f levels of Eu too near the Fermi level. So a real gap that involves them usually comes out too small, and is often missing where the shell holds electrons. With a partly filled shell mBJ's gap can also depend on the program. In our four tests, VASP and an all-electron code differed by 0.2 eV with Gd, and by 0.6 to 1.2 with Eu or Np, in both directions."], "values": {"band_gap_in_mBJ_in_eV": 0, "excess_of_the_least_direct_gap_over_the_band_gap_in_mBJ_in_eV": null}, "structure": {"cell": {"a": 4.153}, "sites": [["Eu", "1a", 0, 0, 0], ["B", "6f", 0.2016, 0.5, 0.5]], "relaxed_in": "r²SCAN", "starting_structure": "a measured one from the Crystallography Open Database"}, "notes_on_the_results": {"notes": ["Band gap in mBJ, by VASP, on the structure and in the magnetic order that r²SCAN gave: none, so it is a metal. It keeps the ground state's symmetry and order of moments, so a gapped state with the orbitals or the charges ordered otherwise would be missed.", "The potential's strength c, which follows from the cell's mean of |∇ρ|/ρ, is 1.16. Becke and Johnson's own potential has c = 1.", "Band gap in r²SCAN itself, by our DFT code in the ground state: none, so it is a metal.", "Moments within atomic spheres in mBJ: Eu 6.61 μB (r²SCAN has 6.73)."]}, "run_times": {"this_calculation": ["VASP, mBJ ground state and band-edge search, including its r²SCAN start (7 atoms, 500 k-points, spin-polarised): 99 s on 16 vCPUs (AMD EPYC)."]}}